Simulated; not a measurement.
{"formula": "CoCrO4·H2O", "space_group": "C2/c", "property": "refractive index and optical absorption", "method": {"name": "r²SCAN+U by independent particles, moved to HSE06's gap, without excitons, local fields, phonons or spin–orbit coupling", "program": "dft", "known_error": "We have no test on magnets, and in our tests on 54 other crystals with direct gaps over 1.2 eV, it missed the refractive index measured below the gap by 3% on average."}, "notes": ["In a magnet one shift for all transitions is crude, and those within an ion's own shell, which colour many such crystals, are missing.", "The onsets share the error of HSE06's gap. In our tests on 44 magnetic insulators of 3d metals, HSE06 missed the measured gap, mostly an edge of absorption, by 0.7 eV on average, and was usually too wide.", "Coordinates of k are in the reciprocal axes of the conventional cell.", "The remaining notes are on the crystal's structure and ground state.", "In our tests on oxides, the gap in r²SCAN with a U missed measured ones by 0.5 eV on average, and was about as often too wide as too narrow.", "r²SCAN+U can choose the wrong magnetic order, or give one to a crystal that really has none."], "values": {"refractive_index_at_long_wavelengths": 2.13, "electronic_permittivity": 4.55, "refractive_index_at_589_nm": 2.29, "refractive_index_at_589_nm_by_polarisation": {"at 7° from c": 2.16, "along b": 2.29, "nearly perpendicular to the bc plane": 2.4}, "birefringence_at_long_wavelengths": 0.193, "birefringence_at_589_nm": 0.238, "abbe_number": 7.9, "onset_of_direct_absorption_at_1_per_μm_eV": 2.97, "onset_above_band_gap_eV": 0.19, "onset_of_direct_absorption_at_10_per_μm_eV": 3.13, "direct_absorption_at_589_nm_per_μm": 0, "efficiency_of_an_ideal_solar_cell_0.5_μm_thick_by_direct_absorption_percent": 4.6}, "structure": {"cell": {"a": 7.005, "b": 8.125, "c": 7.745, "beta": 117.97}, "sites": [["Co", "4a", 0, 0, 0], ["Cr", "4e", 0, 0.332, 0.25], ["O", "4e", 0, 0.869, 0.25], ["O", "8f", 0.1107, 0.2149, 0.1462], ["O", "8f", 0.1895, 0.4461, 0.4152], ["H", "8f", 0.1279, 0.2033, 0.7996]], "relaxed_in": "r²SCAN+U (U = 2.3 eV on Co and 1 eV on Cr)", "starting_structure": "a calculated one from the Open Quantum Materials Database"}, "ground_state": {"method": "r²SCAN+U", "program": "dft", "energy_above_hull_meV_per_atom": 0, "magnetic_order": "antiferromagnetic"}, "notes_on_the_results": {"notes": ["Every transition is moved up by 0.86 eV, which makes the least direct gap 2.97 eV, as in HSE06. The band gap in HSE06 is 2.78 eV, and without phonons nothing is absorbed between the two.", "The transition across r²SCAN+U's least direct gap, at the zone-boundary point k = (0.5, 0.5, 0), is forbidden or nearly so: its Kane energy 2|p|²/m is under 0.01 eV. No transition at that point up to 3.0 eV higher has a mean Kane energy of 1 eV.", "The polarisations' onsets lie close together: their spread, from where one reaches 1 per μm to where all do, is 0.06 eV.", "Up to 10 eV, the mean ε₂, smoothed by 0.1 eV, has peaks of 4.6 at 3.4 eV, 4.0 at 4.6 eV, 4.5 at 5.6 eV and 4.5 at 6.7 eV.", "Sunlight (AM1.5G) offers 3.3 mA/cm² above the band gap of 2.78 eV, of which a film 500 nm thick on a mirror, with no reflection at its front, absorbs 2.0 by direct transitions. With only the radiative loss of a perfect absorber with that gap, a film's efficiency would be 4.6%."]}, "run_times": {"this_property": ["HSE06 single point with band energies (18 atoms, 45 k-points, bands at 5 k-points, spin-polarised): 84 s on 16 vCPUs (Intel Xeon).", "r²SCAN+U single point with independent-particle optics (18 atoms, 243 k-points, 130 bands, k·p interpolation between the k-points, spin-polarised): 2.1 min on 16 vCPUs (Intel Xeon).", "r²SCAN+U single point with independent-particle optics (18 atoms, 243 k-points, 1 k-point for the optics, 45 empty bands, spin-polarised): 2.4 min on 16 vCPUs (Intel Xeon).", "Together these used 94 vCPU-minutes."]}}